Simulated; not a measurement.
{"formula": "CuMn3Cl8", "space_group": "C2/m", "property": "altermagnetism and spin splitting", "method": {"name": "r²SCAN+U+rVV10 (U = 1.7 eV on Mn)", "program": "dft", "known_error": "Its classing of a given order agreed with a second analysis for all 137 antiferromagnets in our tests, so it is as sure as the calculated order and structure."}, "notes": ["The remaining notes are on the crystal's structure and ground state.", "r²SCAN binds monovalent Cu in halides too weakly against divalent Cu and the metal, by 0.3 to 0.5 eV for each Cu atom in our tests against measurement. So it makes the real CuCl, CuBr and CuI unstable, and halides with less Cu too stable.", "r²SCAN+U+rVV10 can choose the wrong magnetic order, or give one to a crystal that really has none."], "caution": "The crystal's structure or ground state is in some doubt; see the notes after the results.", "values": {"is_altermagnet": false, "largest_spin_moment_within_a_sphere_μB": 4.48}, "structure": {"cell": {"a": 12.458, "b": 7.373, "c": 7.222, "beta": 126.66}, "sites": [["Cu", "2a", 0, 0, 0], ["Mn", "2b", 0, 0.5, 0], ["Mn", "4e", 0.25, 0.25, 0], ["Cl", "4i", 0.2288, 0, 0.2291], ["Cl", "4i", 0.247, 0, 0.7579], ["Cl", "8j", 0.0003, 0.2511, 0.7592]], "relaxed_in": "r²SCAN+U+rVV10 (U = 1.7 eV on Mn)", "starting_structure": "a calculated one from the Alexandria database"}, "ground_state": {"method": "r²SCAN+U+rVV10", "program": "dft", "energy_above_hull_meV_per_atom": 22, "magnetic_order": "antiferromagnetic"}, "notes_on_the_results": {"notes": ["In the calculated order, spins are opposed in all of the Mn1–Mn2 pairs at 3.62 Å and in all of the Cu–Mn1 pairs at 3.69 Å. An element's sites are numbered as they come in the structure. The real crystal's pattern can be another.", "It isn't an altermagnet, since a translation takes one spin's atoms to the other's, which makes the two spins' bands the same at every k-point. None of the orders that were searched is one.", "The remaining notes are on the crystal's structure and ground state.", "The crystal has moments on Cu, which has no U, and in our tests on such compounds the gap in r²SCAN+U+rVV10 was typically a third of HSE06's."]}}